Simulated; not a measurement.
{"formula": "Ca3Al3TaSi2O14", "space_group": "P321", "property": "lattice thermal conductivity", "of": {"temperature_K": 600}, "method": {"name": "the phonons' Boltzmann equation with three-phonon, four-phonon and isotope scattering, and wave-like tunnelling between branches, on forces from r²SCAN", "program": "The DFT code, phono3py 4.13 and FourPhonon 1.3, with our own scripts for the force constants", "known_error": "In our tests near 300 K, some in PBEsol, crystals that were too anharmonic for this method or had imaginary modes came out at 0.3 to 4 times the measured value."}, "notes": ["The crystal is taken as perfectly ordered, and any mixing of its elements on one kind of site, as in a solid solution, would usually lower the conductivity, and greatly if their masses differ widely.", "An element's sites are numbered in the order in which the structure lists them.", "Wavevectors q are in the reciprocal axes of the conventional cell.", "The values leave out spin–orbit coupling.", "The remaining notes are on the crystal's structure and ground state.", "In a wide-gap oxide of Ti, V, Nb, Ta, Mo or W, the gap in r²SCAN is typically 0 to 15% below the measured edge of absorption, by our tests."], "caution": "Some of these results are doubtful; see the notes after them.", "values": {"conductivity_W_per_m_K": null}, "structure": {"cell": {"a": 8.019, "c": 4.909}, "sites": [["Ca", "3e", 0.4231, 0, 0], ["Al", "3f", 0.7428, 0, 0.5], ["Ta", "1a", 0, 0, 0], ["Si", "2d", "1/3", "2/3", 0.4559], ["O", "2d", "1/3", "2/3", 0.7814], ["O", "6g", 0.0917, 0.2269, 0.7586], ["O", "6g", 0.1551, 0.6834, 0.3198]], "relaxed_in": "r²SCAN", "starting_structure": "a calculated one from the Materials Cloud three-dimensional crystals database, as copied in the data set Massive Atomic Diversity"}, "ground_state": {"method": "r²SCAN", "program": "dft", "energy_above_hull_meV_per_atom": 13, "magnetic_order": "none"}, "notes_on_the_results": {"notes": ["The conductivity isn't settled, since at 600 K the calculated widths of its phonons are on average 8.3% of their frequencies, and we trust this perturbation theory only up to 8%. Without four-phonon scattering, whose calculated rates are unsure once they are so high, the mean width would be 5.1%. The fitted force constants give no imaginary phonon.", "The solution itself came to 1.42 W/(m K), as a mean over directions. That and the figures below may be far off, and count as no values. In our tests, crystals that were too anharmonic mostly came out at 0.4 to 0.9 times their measured conductivities, but CuI at 4 times. The force constants were fitted to the forces in 62 randomly displaced supercells, with Born charges found by perturbation theory with r²SCAN.", "By direction, the solution came to 1.44 W/(m K) in the plane of a and b, and 1.40 along c.", "The heat capacity is 3.10 MJ/(m³ K). In displacements as large as classical thermal motion's, the cubic forces are 20% of the harmonic ones. The strongest bonds set that figure, which says little of a loosely held atom. Over all the modes, most of which carry little heat, the phonons' widths are on average 8.3% of their frequencies, and would be 5.1% without four-phonon scattering. Four-phonon collisions make 28% of the scattering of those that carry the heat.", "Half of the heat is carried by phonons below 219 cm⁻¹, and nine tenths below 738, in a spectrum that reaches 1054. Half is carried by free paths of over 0.61 nm, in modes that hold 6.6% of the heat capacity. Half is carried by phonons that are faster than 1.9 km/s, and half by those that live longer than 0.34 ps. These medians follow whichever modes still carry the heat, so more scattering can raise them.", "By frequency, in steps of 100 cm⁻¹ from zero, the shares of the heat are 36, 12, 16, 12, 5, 3, 4, 5 and 2%, with 4% above 900. By branch, counted from the lowest at each wavevector, the first 6 carry 10, 18, 4, 3, 2 and 1%, and the other 63 together 61%.", "These are the 8 modes with the largest shares of the heat on this mesh of 225 wavevectors, each with its number of equivalent wavevectors, its frequency, speed and lifetime, and their joint share: branch 2 at q = (0, 1/5, 1/9), ×6, 43 cm⁻¹, 3.0 km/s, 2.5 ps, 3.1%; branch 2 at q = (1/5, 0, 1/9), ×6, 45 cm⁻¹, 3.4 km/s, 2.0 ps, 3.0%; branch 2 at q = (1/5, 0, 0), ×6, 33 cm⁻¹, 3.0 km/s, 2.0 ps, 3.0%; branch 3 at q = (0, 0, 1/9), ×2, 57 cm⁻¹, 6.9 km/s, 1.2 ps, 2.5%; branch 1 at q = (1/5, 0, 0), ×6, 32 cm⁻¹, 3.1 km/s, 1.5 ps, 2.4%; branch 1 at q = (0, 1/5, 1/9), ×6, 41 cm⁻¹, 3.0 km/s, 1.9 ps, 2.4%; branch 2 at q = (0, 0, 1/9), ×2, 27 cm⁻¹, 3.5 km/s, 4.2 ps, 2.3%; branch 2 at q = (1/5, 0, 2/9), ×6, 62 cm⁻¹, 2.9 km/s, 1.6 ps, 1.4%. The modes nearest Γ also stand for the longer waves that the mesh misses, so their shares, and those of the lowest frequencies, depend on the mesh. The four-phonon rates are sampled at random, so the lifetime and share of a mode that is scattered mostly that way can be far off.", "It would be 21% higher without four-phonon scattering, the same with one isotope of each element, and the same by relaxation times, which treat every collision as resisting the flow. Tunnelling between modes gives 67% of it, or 0.96 W/(m K), which is left out of the shares of the heat above. Our own correction for the longest sound waves, which phono3py's mesh samples poorly, gives 3% of the conductivity. In grains of 100 nm, whose walls scatter every phonon, it is 1.41 W/(m K), or 99% as much. Of the heat in those grains, tunnelling aside, half is carried below 228 cm⁻¹ and nine tenths below 740, and the lowest three branches carry 32%. With the bulk crystal's tunnelling, the conductivity within such a grain is 1.43 W/(m K) along a, 1.43 along b and 1.38 along c. Tunnelling isn't calculated again for the mean values without four-phonon scattering, with one isotope of each element and in grains, but is held at 0.96 W/(m K).", "By the fitted force constants, the lowest optical mode at Γ is 67 cm⁻¹, with 78% of its kinetic energy on O (75% on O3) and 14% on Ca; and the lowest mode of the waves that double the cell, at M, is 59 cm⁻¹, with 34% of its kinetic energy on Ta, 30% on O (18% on O2 and 10% on O3) and 23% on Ca.", "At 600 K its phonons are strongly damped. Heat then also shifts their frequencies, which is left out, and can change the value by a third or more.", "A separate calculation of its harmonic spectrum, by frozen waves, found no imaginary mode at its own wavevectors."]}, "run_times": {"this_property": ["Drawing of randomly displaced supercells: 2 s on 4 vCPUs (AMD EPYC).", "r²SCAN single point, 56 runs: from 8 s (69 atoms, 6 k-points) to 26 s (115 atoms, 4 k-points) on 16 vCPUs (AMD EPYC), summing to 12 min.", "r²SCAN single point, 10 runs: from 20 s to 30 s (both of those: 69 atoms, 4 k-points) on 4 vCPUs (AMD EPYC), summing to 3.9 min.", "r²SCAN DFPT permittivity and Born charges with their ground state (23 atoms, 36 k-points, further k-points of its own for the field's response): 14 s on 16 vCPUs (AMD EPYC).", "phono3py and FourPhonon, phonon Boltzmann transport with three-phonon scattering and randomly sampled four-phonon processes, after a fit of force constants to given forces (23 atoms, 225 three-phonon q-points): 3.1 min on 16 vCPUs (Intel Xeon).", "Together these used 4.3 vCPU-hours."]}}